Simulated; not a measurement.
{"material": "IrSi on N-terminated diamond(111)", "family": "contacts to diamond", "design": {"semiconductor": "diamond", "face": "(111)", "contact": "IrSi", "termination": "N"}, "name": "IrSi on N-terminated diamond(111)", "semiconductor": "diamond", "semiconductor_face": "(111)", "contact": "IrSi", "contact_structure": "MnP type", "contact_space_group": "Pnma", "spin": "none, so any magnetic order is left out", "terminating_element": "N", "segregated_element": null, "method": "Periodic cells of alternating semiconductor and contact, each with two interfaces and its own orientation of the contact, which takes the strain. The learned potential PET-MAD chose each cell's endings and arrangement. Our DFT code then relaxed all but the semiconductor's middle in r²SCAN (PAW, 480 eV). A barrier joins r²SCAN's Fermi level to the bulk's HSE06 band edges through the electrostatic potential in that middle, with spin–orbit coupling in the valence edge. It and the interface energy are means of the cell's two interfaces. The interface energy is against the bulk semiconductor and the strained contact, whose strain energy is the learned potential's, at the chemical potentials given, which are in the middle of any range that is left free, and against the pure element for any added atoms. That with no reservoir has each cell at the potentials that favour it least, of those that the two crystals allow. A relaxation has settled once its forces are under 0.12 eV/Å and the next step promises under 0.03 eV, or once they are under 0.35 eV/Å and two steps have gained under 0.03 eV.", "check_against_measurements": {"summary": "This method failed its comparison with measurements on such contacts. Against published hole barriers of 38 contacts on bare or terminated diamond, it was 0.62 eV off (root mean square), and 0.31 eV too high on average. The difference between two contacts or terminations was 0.66 eV off, which ties with the 0.67 eV of predicting none. Compounds and interface energies are unchecked. That comparison came before terminated faces were made to keep their order, and a rerun of most of those cases was no better. The calculated gap is 5.30 eV, against a measured 5.47 (as quoted by Baumann and Nemanich, Journal of Applied Physics 83, 2072, 1998). So these values are this method's, and aren't known to be a real contact's.", "properties": {}}, "notes": ["with one cell, the barrier is that of the arrangement found, and another search could give a different one", "every interface is clean and at 0 K; the search lets the outer 3 to 4 Å of each crystal mix, which for a reactive metal can take up most or all of the contact, as that may be only 11 Å thick", "the search is short and can miss the lowest arrangement, and the barriers have no image lowering or band bending", "the k-mesh is shifted to leave out the zone's centre, so states at a band's very edge aren't sampled; a negative barrier means that the Fermi level lies in the band, and its size is rough", "VASP supplied the band edges' small steps from the k-mesh to the true extrema, and the spin–orbit shift", "each face has one terminating atom for each of its outer atoms, and the search favoured arrangements that keep that layer on it under the contact"], "caution": "Some of these results are doubtful; see the notes after them.", "electron_barrier_eV": 1.33, "hole_barrier_eV": 3.96, "hse06_band_gap_eV": 5.3, "interface_energy_J_per_m2": 5.01, "interface_energy_with_no_reservoir_J_per_m2": 5.01, "values_are": "means over the cells", "cells_without_a_result": 0, "barrier_standard_error_eV": 0.17, "barrier_standard_error_is": "from the 0.17 eV by which such a contact's cells usually scatter", "chemical_potentials_against_the_elements_eV": {"C": 0.0, "Ir": -0.73, "Si": -0.73}, "cells": [{"contact_face": "(001)", "contact_strains_percent": [4.1, 2.4], "area_angstrom2": 38.4, "formula": "C112Ir16N14Si16", "electron_barrier_eV": 1.33, "hole_barrier_eV": 3.96, "interface_energy_J_per_m2": 5.01, "k_mesh": [6, 6, 1], "largest_force_eV_per_angstrom": 0.226, "relaxation_settled": true, "thickest_mixed_layer_angstrom": 0.0, "contact_atoms": 32, "contact_atoms_over_3.6_angstrom_from_the_semiconductors": 32, "structure_from_the_learned_potential": {"lattice_angstrom": [[-1.259, 6.541, 0.0], [-5.035, -4.361, 0.0], [2.446, -0.559, 32.685]], "species": ["Si", "Si", "Si", "Si", "Ir", "Ir", "Ir", "Ir", "Si", "Si", "N", "N", "N", "N", "N", "N", "N", "C", "C", "C", "C", "C", "C", "C", "C", "C", "C", "C", "C", "C", "C", "C", "C", "C", "C", "C", "C", "C", "C", "C", "C", "C", "C", "C", "C", "C", "C", "C", "C", "C", "C", "C", "C", "C", "C", "C", "C", "C", "C", "C", "C", "C", "C", "C", "C", "C", "C", "C", "C", "C", "C", "C", "C", "C", "C", "C", "C", "C", "C", "C", "C", "C", "C", "C", "C", "C", "C", "C", "C", "C", "C", "C", "C", "C", "C", "C", "C", "C", "C", "C", "C", "C", "C", "C", "C", "C", "C", "C", "C", "C", "C", "C", "C", "C", "C", "C", "C", "C", "C", "C", "C", "C", "C", "C", "C", "C", "C", "C", "C", "N", "N", "N", "N", "N", "N", "N", "Si", "Si", "Ir", "Ir", "Ir", "Ir", "Si", "Si", "Si", "Si", "Ir", "Ir", "Ir", "Ir", "Si", "Si", "Si", "Si", "Ir", "Ir", "Ir", "Ir"], "cartesian_positions_angstrom": [[-3.177, 1.34, -13.733], [-0.719, 3.445, -13.711], [-0.422, 0.67, -12.769], [-3.136, -1.339, -12.812], [-2.094, 4.771, -12.066], [-4.278, 2.845, -12.086], [-2.463, 0.665, -11.595], [-5.21, -1.647, -11.528], [-4.972, 0.779, -11.311], [-2.433, 2.916, -10.653], [-2.517, 2.911, -8.504], [-1.261, 0.719, -8.461], [-5.028, -1.454, -8.476], [-2.516, -1.455, -8.454], [-3.766, 0.723, -8.459], [-1.241, 5.086, -8.449], [-5.03, 2.914, -8.446], [-2.511, 1.427, -7.958], [-1.232, 3.648, -7.96], [-5.031, -2.913, -7.95], [-3.767, -0.729, -7.959], [-1.251, -0.732, -7.95], [-3.795, 3.652, -7.945], [-5.027, 1.461, -7.94], [-5.032, -2.906, -6.418], [-2.515, 1.459, -6.427], [-1.254, -0.722, -6.421], [-1.256, 3.631, -6.424], [-3.774, -0.724, -6.426], [-3.766, 3.63, -6.417], [-5.029, 1.452, -6.415], [-1.257, 2.18, -5.907], [-2.513, 4.363, -5.91], [-3.771, -2.179, -5.909], [-5.029, -0.001, -5.907], [-2.515, 0.002, -5.908], [0.006, 0.001, -5.904], [-3.769, 2.18, -5.904], [-1.256, 2.182, -4.361], [-2.513, 4.364, -4.367], [-5.032, -0.003, -4.368], [0.004, 0.003, -4.366], [-3.771, 2.179, -4.362], [-3.769, -2.177, -4.364], [-2.514, 0.002, -4.367], [-5.029, -1.454, -3.853], [-1.253, 5.089, -3.852], [-3.774, 0.726, -3.852], [-5.03, 2.91, -3.854], [-1.255, 0.726, -3.849], [-2.515, 2.912, -3.851], [-2.512, -1.45, -3.854], [-5.036, -1.454, -2.313], [-1.259, 5.088, -2.313], [-3.777, 0.727, -2.313], [-5.036, 2.907, -2.313], [-1.259, 0.727, -2.313], [-2.518, 2.907, -2.313], [-2.518, -1.454, -2.313], [-3.777, -0.727, -1.799], [-5.036, 1.454, -1.799], [-2.518, 1.454, -1.799], [-3.777, 3.634, -1.799], [-5.036, -2.907, -1.799], [-1.259, 3.634, -1.799], [-1.259, -0.727, -1.799], [-3.777, -0.727, -0.257], [-5.036, 1.454, -0.257], [-2.518, 1.454, -0.257], [-3.777, 3.634, -0.257], [-5.036, -2.907, -0.257], [-1.259, 3.634, -0.257], [-1.259, -0.727, -0.257], [-2.518, 0.0, 0.257], [-3.777, 2.18, 0.257], [-1.259, 2.18, 0.257], [-2.518, 4.361, 0.257], [-3.777, -2.18, 0.257], [-5.036, 0.0, 0.257], [-1.259, 6.541, 0.257], [-2.518, 0.0, 1.799], [-3.777, 2.18, 1.799], [-1.259, 2.18, 1.799], [-2.518, 4.361, 1.799], [-3.777, -2.18, 1.799], [-5.036, 0.0, 1.799], [-1.259, 6.541, 1.799], [-1.259, 0.727, 2.313], [-2.518, 2.907, 2.313], [-5.036, -1.454, 2.313], [-1.259, 5.088, 2.313], [-2.518, -1.454, 2.313], [-3.777, 0.727, 2.313], [-5.036, 2.907, 2.313], [-1.255, 0.727, 3.854], [-2.516, 2.904, 3.85], [-5.032, -1.456, 3.848], [-1.259, 5.088, 3.852], [-2.515, -1.456, 3.854], [-3.772, 0.724, 3.855], [-5.033, 2.907, 3.855], [-5.033, 1.451, 4.364], [-3.771, 3.633, 4.364], [-2.513, 1.452, 4.362], [-1.258, -0.727, 4.362], [-3.774, -0.731, 4.359], [-1.256, 3.631, 4.358], [-5.035, -2.906, 4.364], [-3.772, -0.734, 5.899], [-2.517, 1.449, 5.903], [-3.776, 3.631, 5.906], [-1.257, 3.628, 5.902], [-5.032, 1.452, 5.906], [-1.255, -0.727, 5.906], [-5.03, -2.91, 5.905], [-5.031, -0.003, 6.408], [-3.775, -2.185, 6.414], [-2.517, -0.003, 6.408], [-2.517, 4.356, 6.414], [-1.262, 2.176, 6.414], [-6.29, 2.181, 6.414], [-3.77, 2.183, 6.416], [-2.516, -0.001, 7.939], [-5.032, -0.012, 7.932], [-3.776, -2.176, 7.944], [-6.299, 2.182, 7.948], [-1.23, 2.158, 7.947], [-2.517, 4.385, 7.951], [-3.798, 2.161, 7.948], [-1.258, 0.722, 8.454], [-5.032, -1.459, 8.445], [-3.787, 0.721, 8.445], [-2.514, -1.452, 8.457], [-1.255, 5.087, 8.451], [-5.037, 2.906, 8.47], [-2.516, 2.893, 8.502], [-2.598, 2.905, 10.649], [-5.095, 0.682, 11.308], [-4.849, 3.113, 11.535], [-2.558, 5.157, 11.592], [-0.745, 2.974, 12.081], [-2.931, 1.054, 12.057], [-0.634, 0.624, 12.809], [-3.342, -1.385, 12.77], [-4.306, 2.376, 13.713], [-1.852, 4.484, 13.732], [-4.397, -0.106, 14.48], [-1.874, 2.004, 14.584], [-3.774, 4.23, 15.082], [-6.286, 2.041, 15.031], [-5.012, -1.946, 15.927], [-2.508, 0.189, 15.946], [-5.108, 0.714, 16.734], [-2.602, 2.847, 16.754], [-1.333, -1.137, 17.654], [-3.844, -3.328, 17.605], [-0.708, 3.263, 18.093], [-3.219, 1.012, 18.198]]}, "structure_relaxed_in_r2scan": {"lattice_angstrom": [[-1.259, 6.541, 0.0], [-5.035, -4.361, 0.0], [2.533, -0.522, 34.253]], "species": ["Si", "Si", "Si", "Si", "Ir", "Ir", "Ir", "Ir", "Si", "Si", "N", "N", "N", "N", "N", "N", "N", "C", "C", "C", "C", "C", "C", "C", "C", "C", "C", "C", "C", "C", "C", "C", "C", "C", "C", "C", "C", "C", "C", "C", "C", "C", "C", "C", "C", "C", "C", "C", "C", "C", "C", "C", "C", "C", "C", "C", "C", "C", "C", "C", "C", "C", "C", "C", "C", "C", "C", "C", "C", "C", "C", "C", "C", "C", "C", "C", "C", "C", "C", "C", "C", "C", "C", "C", "C", "C", "C", "C", "C", "C", "C", "C", "C", "C", "C", "C", "C", "C", "C", "C", "C", "C", "C", "C", "C", "C", "C", "C", "C", "C", "C", "C", "C", "C", "C", "C", "C", "C", "C", "C", "C", "C", "C", "C", "C", "C", "C", "C", "C", "N", "N", "N", "N", "N", "N", "N", "Si", "Si", "Ir", "Ir", "Ir", "Ir", "Si", "Si", "Si", "Si", "Ir", "Ir", "Ir", "Ir", "Si", "Si", "Si", "Si", "Ir", "Ir", "Ir", "Ir"], "cartesian_positions_angstrom": [[-3.286, 1.293, -14.597], [-0.804, 3.489, -14.54], [-0.559, 0.739, -13.561], [-3.108, -1.422, -13.864], [-2.163, 4.737, -12.906], [-4.33, 2.862, -12.9], [-2.718, 0.443, -12.48], [-4.976, -1.559, -12.432], [-5.16, 0.926, -12.0], [-2.217, 2.651, -11.791], [-2.516, 2.907, -8.462], [-1.258, 0.73, -8.468], [-5.035, -1.452, -8.468], [-2.516, -1.455, -8.465], [-3.778, 0.728, -8.468], [-1.259, 5.088, -8.468], [-5.034, 2.907, -8.466], [-2.518, 1.453, -7.966], [-1.258, 3.635, -7.965], [-5.033, -2.905, -7.968], [-3.774, -0.727, -7.967], [-1.26, -0.724, -7.968], [-3.775, 3.634, -7.965], [-5.036, 1.454, -7.965], [-5.036, -2.906, -6.423], [-2.517, 1.454, -6.422], [-1.26, -0.727, -6.423], [-1.26, 3.635, -6.421], [-3.777, -0.726, -6.423], [-3.778, 3.634, -6.421], [-5.037, 1.455, -6.422], [-1.258, 2.181, -5.91], [-2.519, 4.361, -5.91], [-3.777, -2.179, -5.91], [-5.035, 0.001, -5.911], [-2.518, 0.001, -5.91], [-0.001, 0.001, -5.911], [-3.777, 2.18, -5.91], [-1.259, 2.18, -4.368], [-2.518, 4.36, -4.368], [-5.036, -0.0, -4.368], [-0.0, -0.0, -4.368], [-3.777, 2.179, -4.368], [-3.776, -2.181, -4.368], [-2.517, -0.0, -4.368], [-5.034, -1.454, -3.854], [-1.259, 5.087, -3.854], [-3.776, 0.726, -3.854], [-5.035, 2.906, -3.854], [-1.258, 0.727, -3.854], [-2.518, 2.906, -3.854], [-2.517, -1.454, -3.854], [-5.036, -1.454, -2.313], [-1.259, 5.088, -2.313], [-3.777, 0.727, -2.313], [-5.036, 2.907, -2.313], [-1.259, 0.727, -2.313], [-2.518, 2.907, -2.313], [-2.518, -1.454, -2.313], [-3.777, -0.727, -1.799], [-5.036, 1.454, -1.799], [-2.518, 1.454, -1.799], [-3.777, 3.634, -1.799], [-5.036, -2.907, -1.799], [-1.259, 3.634, -1.799], [-1.259, -0.727, -1.799], [-3.777, -0.727, -0.257], [-5.036, 1.454, -0.257], [-2.518, 1.454, -0.257], [-3.777, 3.634, -0.257], [-5.036, -2.907, -0.257], [-1.259, 3.634, -0.257], [-1.259, -0.727, -0.257], [-2.518, 0.0, 0.257], [-3.777, 2.18, 0.257], [-1.259, 2.18, 0.257], [-2.518, 4.361, 0.257], [-3.777, -2.18, 0.257], [-5.036, 0.0, 0.257], [-1.259, 6.541, 0.257], [-2.518, 0.0, 1.799], [-3.777, 2.18, 1.799], [-1.259, 2.18, 1.799], [-2.518, 4.361, 1.799], [-3.777, -2.18, 1.799], [-5.036, 0.0, 1.799], [-1.259, 6.541, 1.799], [-1.259, 0.727, 2.313], [-2.518, 2.907, 2.313], [-5.036, -1.454, 2.313], [-1.259, 5.088, 2.313], [-2.518, -1.454, 2.313], [-3.777, 0.727, 2.313], [-5.036, 2.907, 2.313], [-1.259, 0.726, 3.853], [-2.518, 2.906, 3.853], [-5.035, -1.454, 3.852], [-1.258, 5.088, 3.853], [-2.517, -1.453, 3.853], [-3.776, 0.726, 3.853], [-5.036, 2.907, 3.853], [-5.035, 1.453, 4.367], [-3.776, 3.634, 4.365], [-2.517, 1.453, 4.367], [-1.258, -0.728, 4.367], [-3.776, -0.728, 4.366], [-1.258, 3.633, 4.365], [-5.035, -2.908, 4.366], [-3.776, -0.727, 5.908], [-2.518, 1.453, 5.909], [-3.776, 3.635, 5.907], [-1.259, 3.634, 5.906], [-5.034, 1.454, 5.908], [-1.256, -0.727, 5.909], [-5.036, -2.907, 5.908], [-5.035, -0.001, 6.418], [-3.776, -2.18, 6.42], [-2.516, -0.002, 6.42], [-2.517, 4.361, 6.419], [-1.258, 2.181, 6.419], [-6.292, 2.181, 6.42], [-3.776, 2.182, 6.419], [-2.515, -0.001, 7.964], [-5.034, -0.001, 7.96], [-3.78, -2.178, 7.964], [-6.292, 2.182, 7.964], [-1.263, 2.179, 7.962], [-2.516, 4.365, 7.962], [-3.774, 2.178, 7.962], [-1.257, 0.725, 8.465], [-5.04, -1.452, 8.46], [-3.775, 0.723, 8.464], [-2.519, -1.455, 8.463], [-1.253, 5.088, 8.464], [-5.032, 2.909, 8.461], [-2.519, 2.912, 8.454], [-2.89, 3.207, 11.688], [-4.971, 0.545, 11.845], [-5.164, 3.028, 12.266], [-2.366, 5.413, 12.302], [-0.769, 2.979, 12.758], [-2.937, 1.101, 12.746], [-0.735, 0.724, 13.705], [-3.284, -1.433, 13.384], [-4.299, 2.353, 14.377], [-1.814, 4.553, 14.427], [-4.42, -0.167, 15.185], [-1.877, 2.086, 15.312], [-3.783, 4.254, 15.713], [-6.221, 2.099, 15.81], [-4.978, -1.97, 16.662], [-2.541, 0.227, 16.629], [-5.061, 0.733, 17.459], [-2.629, 2.934, 17.423], [-1.386, -1.14, 18.274], [-3.818, -3.292, 18.36], [-0.695, 3.234, 18.778], [-3.181, 1.127, 18.908]]}}], "notes_on_the_results": {"notes": ["the learned potential has this contact's own cell up to 5% from r²SCAN's, so its choice of cells, and the strain energy that the interface energy rests on, are less sure"]}, "run_times": ["structure search with the learned potential PET-MAD (158 atoms): 1,630 s on 16 vCPUs (AMD EPYC).", "r²SCAN relaxation in our DFT code (158 atoms): 322 s on 16 vCPUs (AMD EPYC).", "r²SCAN single point in our DFT code (158 atoms): 375 s on 16 vCPUs (AMD EPYC)."]}